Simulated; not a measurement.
{"formula": "Fe2Rh5Ge", "space_group": "Pbam", "property": "relaxed structure and formation energy", "method": {"name": "r²SCAN", "program": "dft", "known_error": "On magnetic metals in our tests, it missed measured formation enthalpies by 0.08 eV per atom and volumes by 2% on average. Its competing phases and elements may have used any of our builds. Put on one zero, their energies agreed within 0.13 meV per atom in nine of ten, but about one magnetic run in fifty ended in another state."}, "notes": ["A learned potential took the relaxation's first steps, and DFT finished it. No distortion of lower symmetry was looked for, except any that an order of spins or orbitals brings, so the crystal may be unstable against one.", "The hull is built from a list of measured and predicted phases of these elements, in the same method. Most of those were relaxed by a learned potential and then loosely by DFT, which in a few left the potential's cell as it was.", "In our tests the cohesive energies of 22 transition metals missed by 0.4 eV per atom on average, and a compound carries its elements' errors in proportion.", "The states at the Fermi level are averaged over about 0.1 eV.", "A label such as Rh1 counts that element's sites, in the structure's order.", "The formation energy is relative to ferromagnetic bcc Fe, fcc Rh and diamond Ge.", "Our list of phases has no other structure of this formula, so none was compared.", "r²SCAN puts the magnetic metals Cr, Fe and Co too low in energy beside many of their compounds, so one that has been made can seem unstable, most of all where that element is among its competing phases. In our tests, the formation energies of CoSb, Co₂P, Zr₂Co, HfCo₂, FeGe, FeSi and Cr₃Si lay about 0.1 to 0.2 eV per atom above measured ones, but those of Pt's alloys with Cr or Fe (CrPt₃, FePt, FePt₃ and Fe₃Pt) lay about as far below.", "The calculation leaves out spin–orbit coupling, which is strong on Rh, and can change or remove the moments, and with them the order and any gap.", "r²SCAN can give a metal moments that are too large, or that the real one lacks, and can choose the wrong order."], "values": {"formation_energy_eV_per_atom": -0.296, "energy_above_hull_meV_per_atom": 0, "cohesive_energy_eV_per_atom": 5.35, "band_gap_eV": 0.0, "states_at_fermi_level_per_eV_per_atom": 0.41, "unenhanced_sommerfeld_coefficient_mJ_per_K2_per_mol_of_atoms": 0.97, "density_g_per_cm3": 10.66, "volume_Å3_per_atom": 13.61, "magnetic_order": "ferromagnetic", "kind_of_order_is_decided_in_this_method": true, "net_moment_μB_per_formula_unit": 9.98, "dimensions_of_bonding": 3, "is_polar": false, "nearest_neighbours_Å": {"Rh–Ge": 2.47, "Fe–Rh": 2.56}, "neighbours": {"Fe": "10 Rh at 2.56 to 2.82 Å", "Rh1": "4 Fe at 2.61 Å, 2 Ge at 2.63 Å and 8 Rh (2 at 2.76, 4 at 2.89 and 2 at 3.11 Å)", "Rh2": "2 Ge at 2.50 Å, 4 Fe at 2.56 to 2.73 Å and 7 Rh at 2.80 to 2.89 Å", "Rh3": "1 Ge at 2.47 Å, 4 Fe (2 at 2.56 and 2 at 2.82 Å) and 8 Rh at 2.64 to 3.11 Å", "Ge": "8 Rh (2 at 2.47, 4 at 2.50 and 2 at 2.63 Å) [cube]"}, "shortest_distances_of_other_pairs_Å": {"Fe–Ge": 3.06, "Fe–Fe": 3.24}, "lowest_mixture_of_other_formulas": [{"formula": "FeRh", "space_group": "Pm-3m", "share_of_atoms": 0.458, "formation_energy_eV_per_atom": -0.235, "structure_is_from": "the Materials Project"}, {"formula": "Rh2Ge", "space_group": "Pnma", "share_of_atoms": 0.375, "formation_energy_eV_per_atom": -0.468, "structure_is_from": "the Materials Project"}, {"formula": "FeRh7", "space_group": "Fm-3m", "share_of_atoms": 0.167, "formation_energy_eV_per_atom": -0.065, "structure_is_from": "Alexandria"}], "energy_above_that_mixture_meV_per_atom": -2}, "structure": {"cell": {"a": 5.255, "b": 10.152, "c": 4.081}, "sites": [["Fe", "4g", 0.1571, 0.1375, 0], ["Rh", "2b", 0, 0, 0.5], ["Rh", "4g", 0.1735, 0.3904, 0], ["Rh", "4h", 0.1191, 0.735, 0.5], ["Ge", "2d", 0, 0.5, 0.5]], "relaxed_in": "r²SCAN", "before_relaxation": {"source": "a calculated one from the Alexandria database", "space_group": "Pbam", "cell": {"a": 5.312, "b": 10.368, "c": 4.039}, "sites": [["Fe", "4g", 0.1665, 0.1394, 0], ["Rh", "2b", 0, 0, 0.5], ["Rh", "4g", 0.1807, 0.3911, 0], ["Rh", "4h", 0.0946, 0.7401, 0.5], ["Ge", "2d", 0, 0.5, 0.5]]}}, "notes_on_the_results": {"notes": ["The relaxed crystal is itself among the listed phases, one from Alexandria."]}, "run_times": {"relaxation_and_ground_state": ["The learned potential PET-OMat, first guess at the structure, which DFT may not use (16 atoms): 13 s on 4 vCPUs (AMD EPYC).", "r²SCAN single point, 3 runs (16 atoms): from 14 s (48 k-points, spin-polarised) to 1.8 min (400 k-points, spin-polarised) on 4 vCPUs, summing to 2.3 min.", "r²SCAN single point, 20 runs (spin-polarised): from 13 s (16 atoms, 210 k-points, light settings) to 2.7 min (64 atoms, 120 k-points) on 16 vCPUs (AMD EPYC), summing to 12 min.", "r²SCAN relaxation (16 atoms, 180 k-points, spin-polarised, 7 steps): 1.8 min on 4 vCPUs (AMD EPYC).", "r²SCAN relaxation, 4 runs (spin-polarised): from 42 s (16 atoms, 180 k-points, 6 steps) to 2.8 min (16 atoms, 180 k-points, 5 steps) on 16 vCPUs (AMD EPYC), summing to 7.8 min.", "r²SCAN single point with band energies (16 atoms, 400 k-points, bands at 197 k-points, spin-polarised): 3.1 min on 4 vCPUs (Intel Xeon 6975P-C).", "Together these used 5.8 vCPU-hours."]}}